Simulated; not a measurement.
{"formula": "Cu3AsSe4", "space_group": "P-43m", "property": "optical response and colour of a metal", "method": {"name": "r²SCAN", "program": "dft", "known_error": "In our tests on 21 metals, its reflectance near 633 nm missed the measured one by 4 percentage points in the median, but by 19 to 28 in copper, TiN and AuAl₂, and in an earlier test by 38 in VN."}, "notes": ["The spectrum is that of independent particles, without local fields or spin–orbit coupling. The free electrons' damping isn't calculated, but taken as 0.1 eV. The transitions between bands are smeared by 0.1 eV, and their lifetimes, which would smooth peaks and dips, are left out.", "A reflectance is a flat surface's at normal incidence, and the colour is that of its mirror reflection in daylight. They and ε are means over polarisations. The film is free-standing and has that mean ε, and the sunlight is AM1.5G. The sphere is far smaller than the wavelength, and a value for a range is a mean over photon energy. The dip is the lowest clear local minimum from 390 to 750 nm, and its place is only rough.", "r²SCAN puts the filled d bands of Cu too high, so any transitions from them begin too low, in a true metal by some tenths of an eV.", "The lowest plasmon is taken as the first energy at which ε₁ rises through zero with an ε₂ under 2, or under 5 if that zero is sharp. The strongest peak of energy loss can lie far higher. Over 8 eV ε₁ often grazes zero, so the plasmon can be many eV wide, and another zero could have counted. Its energy hasn't been tested against measurement."], "values": {"unscreened_plasma_energy_of_free_electrons_eV": 2.86, "lowest_plasmon_eV": 18.09, "interband_onset_eV": null, "reflectance_percent": {"450 nm": 33, "550 nm": 27, "633 nm": 31, "650 nm": 31}, "permittivity_at_633_nm": {"ε1": 5.0, "ε2": 7.6}, "dip_in_reflectance": {"wavelength_nm": 540, "reflectance_percent": 27}, "interband_ε2": {"0.5 eV": 13, "0.75 eV": 14, "1 eV": 8.9, "1.25 eV": 6.8, "1.5 eV": 6.8, "2 eV": 7.5, "3 eV": 7.5, "5 eV": 6.9}, "colour_CIELAB": {"L*": 61, "a*": 5, "b*": -5, "C*": 7}, "sunlight_absorbed_by_an_opaque_piece_percent": 65, "daylight_through_a_10_nm_film_percent": 52, "absorption_of_a_small_sphere_in_water_um2_per_um3": {"400 to 700 nm": 16, "700 to 1350 nm": 11}, "mean_interband_ε2_from_800_to_2500_nm": 9.5}, "structure": {"cell": {"a": 5.557}, "sites": [["Cu", "3c", 0, 0.5, 0.5], ["As", "1a", 0, 0, 0], ["Se", "4e", 0.258, 0.258, 0.258]], "relaxed_in": "r²SCAN", "starting_structure": "a calculated one from the Open Quantum Materials Database"}, "ground_state": {"method": "r²SCAN", "program": "dft", "energy_above_hull_meV_per_atom": 9, "magnetic_order": "none"}, "notes_on_the_results": {"notes": ["The mean ε₁ first rises through zero at 1.10 eV, but with an ε₂ of 8.3 that is too damped to count as a plasmon. The lowest zero that is sharp, or has little loss, is the plasmon at 18.09 eV.", "Up to 8 eV, the mean ε₂ of the transitions between bands has local peaks of 8.2 at 2.7 eV and 8.3 at 6.4 eV. It is already over 1 at 0.3 eV, the lowest energy that is looked at, so no onset is given. A clear window, in which it stays under 1 just above the plasmon, is looked for only where the plasmon lies under 5 eV.", "Between 0.5 and 5 eV, a small sphere of it in water absorbs with its most prominent peak at 3.52 eV, where its cross-section for each volume is 30 μm² per μm³ and ε is 2.7 + 5.0i. The sphere's plasmon needs ε₁ near −3.5 and a small ε₂.", "The remaining notes are on the crystal's structure and ground state.", "The crystal lies 9 meV per atom above another structure of this formula, one from the Materials Project in space group I-42m."]}, "run_times": {"this_property": ["r²SCAN single point with independent-particle optics (8 atoms, 500 k-points, 50 empty bands): 6.4 min on 4 vCPUs (AMD EPYC)."]}}